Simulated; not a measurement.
{"formula": "ZrCu3Zn2", "space_group": "P6_3/mmc", "property": "orbital make-up of the electronic states", "method": {"name": "r²SCAN, with Löwdin's projections of the states", "program": "our DFT code", "known_error": "In our tests on 61 crystals, our DFT code and VASP agreed within 0.05 eV on a centre and 1 point on a share nine times in ten, but another choice of orbitals often changes a share by 10 to 60% of itself, and typically moves a centre by 0.1 eV, or by 0.3 for an early metal's d and 0.7 for a metal's p."}, "notes": ["Our DFT code projects the states on free atoms' orbitals, made orthogonal by Löwdin's method, and our own script averages over energy, so counts and shares are approximate.", "A shell's centre is the mean energy of the middle 80% of its filled states, over all its element's atoms, and its marks are the means around their 10% and 90% points. Its count includes its share of the bonds, so a formally empty shell has one too.", "In our tests against measurement (in arXiv:1505.05245 and arXiv:2007.11150), r²SCAN put the d states of Zn and Cd 1.6 to 3.2 eV too high.", "Energies are from the Fermi level, and states are counted down to −12 eV, or −17 for Zr 4d and Zn 3d. A shell may have gaps between its marks, so its centre is a mean and needn't be a level. Weight in a distant band can pull a mark far out, and the centre too.", "Densities of states are of both spins, and are converged to about 5%, except beside narrow peaks and in dips. Those at the Fermi level are averaged over about 0.1 eV, so beside a steep edge they take in its tail.", "The rest of the states lies in shells that aren't named, such as most elements' outer s, or in no orbital, as between the atoms. Most metals' empty p shells aren't projected on, so their neighbours' counts and shares take in part of that weight."], "values": {"filled_shells": {"Zr 4d": {"electrons_per_atom": 3.4, "centre_eV": -2.12, "lower_mark_eV": -5.2, "upper_mark_eV": -0.2}, "Cu 3d": {"electrons_per_atom": 9.7, "centre_eV": -3.32, "lower_mark_eV": -4.3, "upper_mark_eV": -2.5}, "Zn 3d": {"electrons_per_atom": 10.0, "centre_eV": -7.37, "lower_mark_eV": -7.6, "upper_mark_eV": -6.8}}, "states_at_the_fermi_level_per_eV_per_atom": 0.46, "mean_states_per_eV_per_atom_in_ranges_from_the_fermi_level": {"−1.5 to 0 eV": 0.5, "−0.3 to 0 eV": 0.61, "0 to 0.3 eV": 0.35, "0 to 1.5 eV": 0.38}, "shares_at_the_fermi_level_percent": {"Zr 4d": 50, "Cu 3d": 12, "Zn 3d": 1, "the rest": 37}, "states_at_the_fermi_level_per_eV_per_atom_of_its_element": {"Zr 4d": 1.37, "Cu 3d": 0.11, "Zn 3d": 0.011}}, "structure": {"cell": {"a": 4.134, "c": 11.541}, "sites": [["Zr", "2b", 0, 0, 0.25], ["Cu", "2a", 0, 0, 0], ["Cu", "4f", "1/3", "2/3", 0.137], ["Zn", "4f", "1/3", "2/3", 0.5802]], "relaxed_in": "r²SCAN", "starting_structure": "a calculated one from the Alexandria database"}, "ground_state": {"method": "r²SCAN", "program": "our DFT code", "energy_above_hull_meV_per_atom": 38, "magnetic_order": "none"}, "notes_on_the_results": {"notes": ["Within 1.5 eV of the Fermi level the density of states, per eV and atom and averaged over about 0.1 eV, is highest (0.63) at −0.15 eV. Within 1.5 eV of the Fermi level it is lowest (0.23) at +1.20 eV."]}, "run_times": {"this_property": ["Our DFT code, r²SCAN single point with density of states (12 atoms, 300 k-points, 1,944-point k-mesh for the density of states): 37 s on 16 vCPUs (Intel Xeon)."]}}